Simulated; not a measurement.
{"step": "HCO* → CO* + H*", "face": "Ni₂Al₃(10-11)", "about": "Part of a network of reactions for the thermal atomic layer deposition of Ni2Al3 on itself. The slab was cut from the crystal at rev-vdW-DF2's lattice (a = 4.023, c = 4.895 Å), and is 8.5 Å thick, with its lowest 56% of atoms held and Al outermost. In rev-vdW-DF2 it had the lowest surface energy of 27 endings of 9 low-index faces that aren't polar, each in its smallest cell, at chemical potentials midway between those of the film's equilibria with its two neighbouring solids. In rev-vdW-DF2's tests of this slab with Cl, CO and an adatom, a finer k-mesh than the energies' moved an energy of adsorption by up to 0.01 eV (0.9%), a wider cell (where the site was the same) by 0.01 eV (0.9%), and more held layers by 0.04 eV (2.9%), where the percentages are of those energies' mean size.", "method": "Plane-wave PAW DFT in our DFT code. rev-vdW-DF2 made the structures and vibrations, from starts that learned potentials proposed, and r²SCAN+rVV10, optB88-vdW and RPBE are single points on those structures. optB88-vdW is close kin to rev-vdW-DF2, so their agreement shows little, and RPBE has no dispersion, so it binds large fragments too weakly. A star marks what is adsorbed. Each fragment is alone in its cell on a clean face, where a film that grows is crowded and rough. Energies are electronic, with no zero-point energy unless they say so. The slab is Al60Ni30, with its lowest 50 atoms held, in a cell of 1.21 nm² by 25 Å, with a dipole correction. Its k-mesh is 2×2 shifted for structures and 3×3 for energies, which are extrapolated from a Gaussian smearing of 0.2 eV. Each energy had a search for lower electronic states. rev-vdW-DF2's also tested for a magnet, and the other methods have spin only where it found one. Wavenumbers are with the slab held still, so by the reduced mass the stretch of a bond to one of its atoms is too low, by up to about half where that atom is much the lighter. Reactants and products are each at their lowest found, and apart, from runs that aren't among those timed here. Atoms count as bonded within 1.22 times the sum of their covalent radii plus 0.1 Å, and hollows of different stacking aren't told apart.", "search": "The learned potential PET-MAD began 54 scans and 120 guesses with the bonds half made, and refined the lowest, which it also tried at 72 other places. Another learned potential climbed from 32 copies of the lowest tops. DFT tried 2 of the lowest paths, and a lower one may exist. Moves between sites and conformers are taken to be faster than the step. One calculator jumped between all these structures, which is the likely cause of any warning on its trajectory's energy. This is a second and harder search, whose top is given in place of the first one's.", "known_errors": ["Against 15 barriers of small molecules on Ru, Rh, Ir and NiAl, derived from measurements (three are those of functionals that match molecular beams, one of them RPBE), the mean absolute error was 0.41 eV (46% of the mean size) in rev-vdW-DF2, 0.50 (55%) in r²SCAN+rVV10, 0.35 (39%) in optB88-vdW and 0.16 (18%) in RPBE. On average rev-vdW-DF2 put the 7 from the gas 0.56 eV (77%) too low, the 5 splittings on the surface 0.29 eV (31%) too low and the 3 recombinations 0.28 eV (22%) too high. In rev-vdW-DF2, 29 differences between them of over 0.2 eV (0.87 on average) were 58% off, and 86% had the right sign. So rev-vdW-DF2 missed our pass mark (0.2 eV and 25%, with differences under 50% off and 85% right in sign). RPBE met it. Trends between faces are barely tested. No measured case had a halogen, a precursor or a large ligand, or was on Mo or a silicide.", "A random 162 steps were searched again on PET-MAD alone, about three times as hard and from another seed. In rev-vdW-DF2 its top was over 0.1 eV lower (about 14% of a typical barrier) in 24, and that much higher in 11. Only 10 of the lower ones were converged saddles that lead to the products, and those were at most 0.5 eV lower.", "As a test of the program alone, VASP made r²SCAN+rVV10 single points on the same structures for 1099 steps of smaller fragments without spin. Its barriers differed from our DFT code's by a mean 0.004 eV (0.6% of their mean size), and by at most 0.03."], "outcome": "The top is a saddle that was converged on DFT's forces, with a negative curvature along its mode. DFT relaxations from its two sides gave the structures before and after it. Those could stop at 0.05 eV/Å, so either may be a shelf and no true minimum.", "top_above_the_reactants_eV": {"rev-vdW-DF2": 1.72, "r²SCAN+rVV10": 1.91, "optB88-vdW": 1.77, "RPBE": 1.32, "range": "0.59 eV, 35% of their mean size (0.19 eV without RPBE)"}, "reaction_energy_eV": {"rev-vdW-DF2": 1.01, "r²SCAN+rVV10": 1.02, "optB88-vdW": 1.0, "RPBE": 0.95, "range": "0.07 eV, 7% of their mean size (0.02 eV without RPBE)", "signs": "agree"}, "rates": {"about": "By transition-state theory, at kT/h over the highest in free energy of the top and the two sides, with no tunnelling, diffusion or count of equivalent paths. Where two fragments meet, a constant is per site, and is to be multiplied by both coverages. The adsorbate's atoms vibrate harmonically on a rigid slab, with imaginary modes and those under 50 cm⁻¹ raised to that, which understates the entropy of what is loosely bound.", "°C": [200, 300, 400], "forward": {"rev-vdW-DF2_zero_point_change_to_the_top_eV": -0.16, "rev-vdW-DF2_prefactor_over_the_top_at_300_°C_per_s": "1.6e+14", "log10_rate_constant_per_s": {"rev-vdW-DF2": [-2.5, 0.5, 2.7], "r²SCAN+rVV10": [-4.5, -1.1, 1.2], "optB88-vdW": [-3.1, 0.1, 2.3], "RPBE": [1.7, 4.0, 5.6], "range": [6.2, 5.1, 4.4], "range_without_RPBE": [2.0, 1.6, 1.5]}}, "backward": {"rev-vdW-DF2_zero_point_change_to_the_top_eV": -0.02, "rev-vdW-DF2_prefactor_over_the_top_at_300_°C_per_s": "6.6e+13", "log10_rate_constant_per_s": {"rev-vdW-DF2": [6.4, 7.8, 8.7], "r²SCAN+rVV10": [4.4, 6.1, 7.3], "optB88-vdW": [5.7, 7.2, 8.2], "RPBE": [10.0, 10.7, 11.2], "range": [5.6, 4.6, 3.9], "range_without_RPBE": [2.0, 1.7, 1.4]}}}, "in_rev-vdW-DF2": {"apart": {"HCO*": "C to 2 Al; O to 2 Al", "CO*": "C to 4 Al; O to 2 Al", "H*": "H to 1 Al"}, "along_the_path": {"before": {"eV_against_the_top_on_the_structures_mesh": -0.01, "parting_C1–H2_Å": 1.37, "bonded": "C to 1 Al; H to 1 Al"}, "top": {"eV_against_the_top_on_the_structures_mesh": 0.0, "parting_C1–H2_Å": 1.59, "bonded": "C to 1 Al; H to 1 Al"}, "after": {"eV_against_the_top_on_the_structures_mesh": -0.18, "parting_C1–H2_Å": 2.86, "bonded": "C to 1 Al; H to 1 Al"}}, "at_the_top": {"bonds_to_the_slab_Å": {"C1–Al(s)": [2.06], "H2–Al(s)": [1.73]}, "own_bonds_Å": {"C1–O3": 1.17}, "bader_charge_e": -0.98, "bader_charges_e": {"C1": 0.6, "H2": -0.49, "O3": -1.09}, "work_function_eV": {"clean": 3.87, "with_it": 4.17}, "largest_move_of_a_slab_atom_Å": 0.29, "wavenumbers_cm-1": "256i 45 140 296 326 453 574 1387 1889", "structure_Å": "C1 0.00 0.00 2.02; H2 -1.55 -0.17 1.71; O3 0.21 -0.10 3.17; Al(s) 0.65 0.31 0.09; Al(s) -2.21 -0.54 0.15"}}, "run_times": ["a search for a fragment's poses with the learned potential PET-MAD (93 atoms): 353 s on 16 vCPUs (AMD EPYC).", "a search for a step's saddles with the learned potential PET-MAD (93 atoms): 1,401 s on 16 vCPUs (AMD EPYC).", "rev-vdW-DF2 search for a saddle and its ends in our DFT code, with the learned potential PET-MAD choosing the steps, 2 runs (93 atoms): 422 to 532 s each on 16 vCPUs (AMD EPYC).", "rev-vdW-DF2 relaxation of a slab in our DFT code (90 atoms): 31 s on 16 vCPUs (AMD EPYC).", "rev-vdW-DF2 single point on a slab in our DFT code, with a search for lower electronic states, 3 runs (90 to 93 atoms): 43 to 944 s each on 16 vCPUs (Intel Xeon).", "r²SCAN+rVV10 single point on a slab in our DFT code, with a search for lower electronic states, 2 runs (90 to 93 atoms): 135 to 187 s each on 16 vCPUs (AMD EPYC, Intel Xeon).", "optB88-vdW single point on a slab in our DFT code, with a search for lower electronic states, 2 runs (90 to 93 atoms): 32 to 127 s each on 16 vCPUs (AMD EPYC, Intel Xeon).", "RPBE single point on a slab in our DFT code, with a search for lower electronic states, 2 runs (90 to 93 atoms): 42 to 57 s each on 16 vCPUs (AMD EPYC, Intel Xeon).", "searches for saddles and their ends with a learned potential, and not DFT (93 atoms): 30 s on one shared H100.", "rev-vdW-DF2 force constants of an adsorbate by finite differences in our DFT code (93 atoms): 387 s on 16 vCPUs (Intel Xeon)."]}